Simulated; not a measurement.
{"formula": "CaLa2BiN", "space_group": "P4/mmm", "property": "electric field gradients and quadrupole couplings", "method": {"name": "r²SCAN+rVV10", "program": "dft", "known_error": "In our tests on 74 crystals, 83 quadrupole couplings of various elements lay typically 10% from the measured ones, and within 25% four times in five, though small ones can be far off."}, "notes": ["The gradients are for atoms at rest. Vzz is the tensor's principal value of largest size. A coupling is the size of eQVzz/h, for the isotope's tabulated quadrupole moment Q (Stone, IAEA, INDC(NDS)-0833, 2021, and for Bi arXiv:2503.19488). The gradients are calculated with harder PAW data than usual, which can change the gradients at elements other than Bi by about a tenth.", "Spin–orbit coupling is left out, which can move the gradients at and beside Bi. In our tests it moved some heavy elements' by next to nothing, and Bi's in Bi₂Se₃ by over half."], "caution": "Some of these results are doubtful; see the notes after them.", "structure": {"cell": {"a": 5.078, "c": 4.945}, "sites": [["Ca", "1a", 0, 0, 0], ["La", "2e", 0, 0.5, 0.5], ["Bi", "1c", 0.5, 0.5, 0], ["N", "1b", 0, 0, 0.5]], "relaxed_in": "r²SCAN+rVV10", "starting_structure": "a calculated one from the Alexandria database"}, "values": {"sites": {"Ca": {"Vzz_1e21_V_per_m2": -7.31, "asymmetry": 0.0, "isotope": "43Ca", "quadrupole_coupling_size_MHz": 7.21, "highest_NQR_line_MHz": 1.54}, "La": {"Vzz_1e21_V_per_m2": -31.1, "asymmetry": 0.06, "isotope": "139La", "quadrupole_coupling_size_MHz": 155, "highest_NQR_line_MHz": 33.1}, "Bi": {"Vzz_1e21_V_per_m2": -14.3, "asymmetry": 0.0, "Vzz_axis": "along c", "isotope": "209Bi", "quadrupole_coupling_size_MHz": 146, "highest_NQR_line_MHz": 24.4}, "N": {"Vzz_1e21_V_per_m2": 2.86, "asymmetry": 0.0, "isotope": "14N", "quadrupole_coupling_size_MHz": 1.41, "highest_NQR_line_MHz": 1.06}}}, "ground_state": {"method": "r²SCAN+rVV10", "program": "dft", "energy_above_hull_meV_per_atom": 72, "magnetic_order": "none"}, "notes_on_the_results": {"notes": ["By Löwdin's projections, Bi's p orbital along the axis of Vzz holds 1.25 electrons, and the two across it 1.27 each on average. These counts move charge from anions to cations, so they compare only between sites with like neighbours, and to about 0.03 electron. In our tests an imbalance of under 0.2 electron followed the gradient poorly.", "At Ca, La and N, a coarser mesh of k-points may change the gradient by up to a quarter, or by 0.04 × 10²¹ V/m² where it is small."]}, "run_times": {"this_property": ["r²SCAN+rVV10 single point with electric field gradients (5 atoms, 3,168 k-points, 800 eV cutoff): 18 s on 16 vCPUs (AMD EPYC).", "r²SCAN+rVV10 single point with electric field gradients (5 atoms, 1,458 k-points, 800 eV cutoff): 32 s on 4 vCPUs (AMD EPYC).", "r²SCAN+rVV10 single point (5 atoms, 686 k-points): 9 s on 4 vCPUs (AMD EPYC).", "Together these used 7.5 vCPU-minutes."]}}